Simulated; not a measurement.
{"formula": "Ba2Nb5O9", "space_group": "P4/mmm", "property": "barrier to an atom's migration", "of": {"atom": "O", "mechanism": "vacancy", "path": "the easiest that leads in all three directions"}, "method": {"name": "r²SCAN in a supercell, on paths from nudged elastic bands in the learned potential PET-MAD", "program": "The DFT code, with UPET 0.3.1 and ASE 3.30 for the paths"}, "notes": ["The barrier is the least energy, above the lowest form of one isolated vacancy, at which the hops that were found join into one network in three directions. The energy to make the vacancy, its binding to other defects, and zero-point motion are left out.", "The supercell has 128 atoms and repeats every 11.8 Å, with the crystal's lattice held. The vacancy is neutral, since the crystal is a metal.", "The potential's own values come from structures that the learned potential PET-MAD relaxed and DFT didn't. The potential was trained on r²SCAN.", "An element's sites are numbered in the order in which the structure lists them.", "Fixed settings of the search for hops, unless a run says otherwise: BFGS relaxes the defect's forms to 0.015 eV/Å or for 150 steps, whichever comes first. A band starts with 5 to 9 images between its ends, and has springs of 1 eV/Å² and the improved tangent. FIRE moves it to 0.3 eV/Å or for 25 steps, and then, with its top image climbing and looser limits for the others, to 0.04 eV/Å or for 80 steps. A band that passes a resting place is split there. A top image that hasn't settled is then moved on its own, by BFGS. A hop is given up if its ends relax to other places, if over 0.12 eV/Å is left on its top image, or if an atom jumps over 2.2 Å between images. In a larger cell BFGS relaxes each form and saddle to 0.01 eV/Å or for 110 steps, with a saddle kept from moving along its band. Any band still running 120 minutes into the search is stopped, and so is any relaxation at 180 minutes.", "Fixed settings of DFT's correction of a hop: it takes up to 10 quasi-Newton steps, which start from the potential's force constants and move no atom over 0.2 Å. They end once the next is predicted to change the energy by under 0.02 eV, or 0.06 after the last that is allowed, and that change is added. A saddle whose first forces reach 0.15 eV/Å (rms) is also tested by a step off it, if any step is left."], "caution": "Some of these results are doubtful; see the notes after them.", "structure": {"cell": {"a": 4.179, "c": 12.246}, "sites": [["Ba", "2g", 0, 0, 0.1681], ["Nb", "1c", 0.5, 0.5, 0], ["Nb", "2e", 0, 0.5, 0.5], ["Nb", "2h", 0.5, 0.5, 0.337], ["O", "1b", 0, 0, 0.5], ["O", "2f", 0, 0.5, 0], ["O", "2h", 0.5, 0.5, 0.1606], ["O", "4i", 0, 0.5, 0.3273]], "relaxed_in": "r²SCAN", "starting_structure": "a measured one from the Crystallography Open Database"}, "values": {"barrier_in_all_three_directions_eV": 3.14, "hops_calculated_in_DFT": [{"between": "O3 and O4", "length_Å": 2.92, "direction": "in the ac plane", "saddle_above_the_lowest_form_eV": 2.44}, {"between": "O1 and O4", "length_Å": 2.97, "direction": "in the bc plane", "saddle_above_the_lowest_form_eV": 3.14}], "energy_above_the_lowest_form_eV": {"O3": 0.0, "O1": 0.18}, "neighbours_of_the_moving_atom": {"at_the_limiting_saddle": "1 Nb at 2.01 Å, 4 more Nb at 2.41 to 2.56 Å and 1 Ba at 2.90 Å", "nearest_other_atom_there": "O at 2.54 Å", "nearest_Nb_there_had_they_not_moved": "1.88 Å", "nearest_Nb_when_it_is_on_its_lattice_site": "3 at 2.10 Å"}, "by_the_learned_potential_alone": {"barrier_in_all_three_directions_without_size_correction_eV": 2.54, "energies_along_the_limiting_hop_without_size_correction_eV": [0.0, 0.58, 1.75, 2.36, 2.54, 1.23, 0.54], "limiting_hop_bows_by_Å": 0.4}}, "ground_state": {"method": "r²SCAN", "program": "dft", "energy_above_hull_meV_per_atom": 0, "magnetic_order": "none"}, "notes_on_the_results": {"notes": ["As the potential relaxes it in this supercell, without DFT, the vacancy is lowest at O1. It is 0.16 eV higher at O3, 0.54 eV higher at O4 and 0.65 eV higher at O2.", "The path also needs 1 other kind of hop, with a lower saddle, which this calculation left to the potential.", "The barrier isn't corrected for the strain between the defect and its periodic copies, which is often worth 0.1 eV. The potential's correction, from a cell of 256 atoms (16.7 Å), wasn't applied, since the potential is too far from r²SCAN here.", "On the potential's vacancy and saddle, r²SCAN found forces of 0.24 eV/Å (rms). Relaxing them in r²SCAN moved atoms by up to 0.20 Å. That took 4 steps for the vacancy and 3 steps for the saddle.", "The easiest path, which crosses the crystal in the ab plane, takes 1.56 eV, by a calculation that rests partly on structures which only the potential relaxed.", "In the supercell the potential has 1.26 eV for the saddle that limits its own easiest path, and on the same structures, with no atom moved, a second potential, PET-OMat, has 1.28 eV.", "The search follows a limited number of forms and hops, and can miss a lower path. Of 14 candidate hops, 6 were followed to a saddle."]}, "run_times": {"this_property": ["The learned potential PET-MAD, relaxations and nudged elastic bands for a vacancy's hops (127 atoms, at least 6 paths, minima and saddles relaxed again with 255 atoms): 8.9 min on 16 vCPUs (Intel Xeon).", "The learned potential PET-MAD, finite-difference Hessian to precondition DFT's steps, 4 runs (127 atoms): 2.3 to 3.2 min each on 4 vCPUs (Intel Xeon), summing to 11 min.", "r²SCAN single point, 20 runs (127 atoms, 36 k-points): 55 s to 4.8 min each on 16 vCPUs (AMD EPYC), summing to 54 min.", "Together these used 17 vCPU-hours."]}}